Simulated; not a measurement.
{"formula": "Tl2ThBr6", "space_group": "P2_1/c", "property": "electric field gradients and quadrupole couplings", "method": {"name": "r²SCAN+rVV10", "program": "dft", "known_error": "In our tests on 74 crystals, 83 quadrupole couplings of various elements lay typically 10% from the measured ones, and within 25% four times in five, though small ones can be far off."}, "notes": ["The gradients are for atoms at rest. Vzz is the tensor's principal value of largest size. A coupling is the size of eQVzz/h, for the isotope's tabulated quadrupole moment Q (Stone, IAEA, INDC(NDS)-0833, 2021). A site's number counts its element's sites in the structure's order.", "Spin–orbit coupling is left out, which can move the gradients at and beside Tl and Th. In our tests it moved some heavy elements' by next to nothing, and Bi's in Bi₂Se₃ by over half.", "We haven't compared a gradient at Tl and Th with measurement, so the known error doesn't cover it.", "The remaining notes are on the crystal's structure and ground state.", "Without spin–orbit coupling, the gap in r²SCAN+rVV10 of a halide of Tl or Pb is typically about 10% too narrow.", "With spin–orbit coupling a gap in r²SCAN+rVV10 is usually too narrow, so it needn't be nearer the real one than the gap without."], "caution": "Some of these results are doubtful; see the notes after them.", "structure": {"cell": {"a": 7.4, "b": 8.159, "c": 12.731, "beta": 123.93}, "sites": [["Tl", "4e", 0.2796, 0.0888, 0.7508], ["Th", "2a", 0, 0, 0], ["Br", "4e", 0.1616, 0.019, 0.2607], ["Br", "4e", 0.2293, 0.7009, 0.0467], ["Br", "4e", 0.3649, 0.1845, 0.0467]], "relaxed_in": "r²SCAN+rVV10", "starting_structure": "a calculated one from the Alexandria database"}, "values": {"sites": {"Tl": {"Vzz_1e21_V_per_m2": -3.46, "asymmetry": 0.38}, "Th": {"Vzz_1e21_V_per_m2": -3.92, "asymmetry": 0.98, "isotope": "229Th", "quadrupole_coupling_size_MHz": 295, "highest_NQR_line_MHz": 78.2}, "Br1": {"Vzz_1e21_V_per_m2": -4.03, "asymmetry": 0.83, "Vzz_axis": "at 84° to its shortest bond (to Th)", "isotope": "79Br", "quadrupole_coupling_size_MHz": 30.1, "highest_NQR_line_MHz": 16.7}, "Br2": {"Vzz_1e21_V_per_m2": -5.97, "asymmetry": 0.69, "Vzz_axis": "at 71° to its shortest bond (to Th)", "isotope": "79Br", "quadrupole_coupling_size_MHz": 44.6, "highest_NQR_line_MHz": 24.0}, "Br3": {"Vzz_1e21_V_per_m2": -2.43, "asymmetry": 0.75, "Vzz_axis": "at 83° to its shortest bond (to Th)", "isotope": "79Br", "quadrupole_coupling_size_MHz": 18.1, "highest_NQR_line_MHz": 9.87}}}, "ground_state": {"method": "r²SCAN+rVV10", "program": "dft", "energy_above_hull_meV_per_atom": 19, "magnetic_order": "none"}, "notes_on_the_results": {"notes": ["By Löwdin's projections, Br1's p orbital along the axis of Vzz holds 1.82 electrons, and the two across it 1.75 each on average; Br2's p orbital along the axis of Vzz holds 1.83 electrons, and the two across it 1.75 each on average; Br3's p orbital along the axis of Vzz holds 1.79 electrons, and the two across it 1.76 each on average. These counts move charge from anions to cations, so they compare only between sites with like neighbours, and to about 0.03 electron. In our tests an imbalance of under 0.2 electron followed the gradient poorly.", "Where the asymmetry is near 1, Vzz's sign and axis say little.", "The remaining notes are on the crystal's structure and ground state.", "The crystal's relaxation moved far from the starting structure.", "The crystal lies 19 meV per atom above another structure of this formula, one built by analogy with a form of In₂ThBr₆, in space group C2/c."]}, "run_times": {"this_property": ["r²SCAN+rVV10 single point with electric field gradients (18 atoms, 72 k-points): 19 s on 16 vCPUs (Intel Xeon).", "r²SCAN+rVV10 single point (18 atoms, 72 k-points): 16 s on 16 vCPUs (AMD EPYC).", "Together these used 9.3 vCPU-minutes."]}}